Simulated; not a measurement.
{"formula": "TiV2Fe", "space_group": "Immm", "property": "magnetic ground state among collinear orders", "method": {"name": "r²SCAN", "program": "dft", "known_error": "On metals of V to Ni other than oxides and halides in our tests, it told rightly whether a magnet has a net moment or is an antiferromagnet in 82 of 96, made strong magnets' net moments 14% too large on average, and gave moments to 13 of 22 that have no magnetic order. Its competing phases and elements may have used any of our builds. Put on one zero, their energies agreed within 0.13 meV per atom in nine of ten, but about one magnetic run in fifty ended in another state."}, "notes": ["r²SCAN puts the magnetic metals Cr, Fe and Co too low in energy beside many of their compounds, so one that has been made can seem unstable, most of all where that element is among its competing phases."], "values": {"magnetic_order": "none", "kind_of_order_is_decided_in_this_method": true, "net_moment_μB_per_formula_unit": 0.0}, "structure": {"cell": {"a": 2.936, "b": 4.044, "c": 8.753}, "sites": [["Ti", "2a", 0, 0, 0], ["V", "4j", 0.5, 0, 0.2616], ["Fe", "2c", 0.5, 0.5, 0]], "relaxed_in": "r²SCAN", "starting_structure": "a calculated one from the Alexandria database"}, "ground_state": {"method": "r²SCAN", "program": "dft", "energy_above_hull_meV_per_atom": 30}, "notes_on_the_results": {"notes": ["No lower state came from starting with parallel or opposed spins."]}}